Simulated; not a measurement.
{"formula": "C18H28CuF2N4O6", "space_group": "P-1", "property": "Bader charges", "method": {"name": "r²SCAN+rVV10, with Bader's analysis of the density", "program": "our DFT code", "known_error": "In our tests on over 100 crystals, our DFT code's and VASP's mean charges of an element differed by 0.01 e in the median, and by about 0.3 e at most, in perchlorates, where our DFT code's match a calculation with all the electrons."}, "notes": ["Sites are numbered by element in the order of the structure's list, and are given only where an element's atoms differ by 0.05 e or more.", "A Bader charge is not an oxidation state: in a salt it's usually smaller, and in an alloy it also counts how the atoms share the space.", "Our own script averages the atoms' charges, and gives any maximum of the density on a bond between two like atoms of a non-metal or metalloid to those atoms.", "The remaining notes are on the crystal's structure and ground state.", "Without a U, the gap in r²SCAN+rVV10 of a compound with moments on an open d shell can be several times too narrow.", "r²SCAN+rVV10 can choose the wrong magnetic order, or give one to a crystal that really has none."], "caution": "The crystal's structure or ground state is in some doubt; see the notes after the results.", "values": {"mean_charges_e": {"N": -1.14, "H": 0.25, "Cu": 1.09, "C": 0.31, "O": -1.28, "F": -0.69}, "charges_of_unlike_sites_e": {"H1": 0.08, "H2": 0.03, "H3": 0.04, "H4": 0.45, "H5": 0.07, "H6": 0.62, "H7": 0.07, "H8": 0.62, "H9": 0.44, "H10": 0.09, "H11": 0.03, "H12": 0.44, "H13": 0.46, "H14": 0.04, "C1": 0.33, "C2": -0.03, "C3": 1.71, "C4": 0.0, "C5": 0.0, "C6": 0.33, "C7": -0.02, "C8": -0.03, "C9": 0.47}, "mean_basin_volumes_Å3": {"N": 12.7, "H": 4.9, "Cu": 10.2, "C": 9.6, "O": 17.1, "F": 16.7}}, "structure": {"cell": {"a": 6.005, "b": 6.908, "c": 14.322, "alpha": 94.7, "beta": 96.32, "gamma": 115.36}, "sites": [["N", "2i", 0.1027, 0.1067, 0.8774], ["N", "2i", 0.323, 0.2103, 0.081], ["H", "2i", -0.0153, 0.5841, 0.3559], ["H", "2i", 0.066, -0.0066, 0.2687], ["H", "2i", 0.0089, 0.1871, 0.21], ["H", "2i", 0.0861, 0.2472, 0.8721], ["H", "2i", 0.1075, 0.1735, 0.5503], ["H", "2i", 0.1253, 0.6312, 0.9253], ["H", "2i", 0.1784, 0.6811, 0.5291], ["H", "2i", 0.2348, 0.6899, 0.0351], ["H", "2i", 0.2842, 0.1445, 0.8717], ["H", "2i", 0.3016, 0.2697, 0.7221], ["H", "2i", 0.3956, 0.0222, 0.1752], ["H", "2i", 0.3362, 0.3635, 0.0861], ["H", "2i", 0.4736, 0.2117, 0.0531], ["H", "2i", 0.4622, 0.2841, 0.2298], ["Cu", "1a", 0, 0, 0], ["C", "2i", 0.0693, 0.0592, 0.2017], ["C", "2i", 0.1833, 0.639, 0.3776], ["C", "2i", 0.2154, 0.6079, 0.2043], ["C", "2i", 0.2882, 0.6907, 0.4729], ["C", "2i", 0.3054, 0.2254, 0.572], ["C", "2i", 0.3309, 0.148, 0.177], ["C", "2i", 0.3309, 0.6567, 0.307], ["C", "2i", 0.4137, 0.2771, 0.667], ["C", "2i", 0.4574, 0.2421, 0.5042], ["O", "2i", 0.0182, 0.4625, 0.8151], ["O", "2i", 0.2058, 0.7516, 0.9781], ["O", "2i", 0.3594, 0.6416, 0.1429], ["F", "2i", 0.3536, 0.1925, 0.4119]], "relaxed_in": "r²SCAN+rVV10", "starting_structure": "a measured one from the Crystallography Open Database"}, "ground_state": {"method": "r²SCAN+rVV10", "program": "our DFT code", "energy_above_hull_meV_per_atom": 168, "magnetic_order": "ferromagnetic", "kind_of_order_is_decided_in_this_method": false}, "notes_on_the_results": {"notes": ["The basins leave out 4% of the cell, where the density is under 0.001 electrons per bohr³.", "The remaining notes are on the crystal's structure and ground state.", "Its volume ends 6% smaller than in the measured structure from which it began. The calculation leaves out thermal and zero-point expansion.", "The magnetic order is undecided, since the lowest states are too close to rank with confidence."]}, "run_times": {"this_property": ["Our DFT code, r²SCAN+rVV10 single point with Bader charges (59 atoms, 96 k-points, spin-polarised): 3.1 min on 16 vCPUs (Intel Xeon)."]}}